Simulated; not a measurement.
{"formula": "CoPdO2", "space_group": "R-3m", "property": "barrier to an atom's migration", "of": {"atom": "O", "mechanism": "vacancy", "path": "the easiest"}, "method": {"name": "r²SCAN+U (U = 2.3 eV on Co) in a supercell, on paths from nudged elastic bands in the learned potential PET-MAD", "program": "The DFT code, with UPET 0.3.1 and ASE 3.30 for the paths"}, "notes": ["The barrier is the least energy, above the lowest form of one isolated vacancy, at which the hops that were found join into an endless path. The energy to make the vacancy, its binding to other defects, and zero-point motion are left out.", "The supercell has 64 atoms and repeats every 8.8 Å, with the crystal's lattice held. The vacancy is neutral, since the crystal comes out as a metal. If the real one has a gap, its vacancy may be charged, and have another barrier.", "The potential's own values and the size corrections come from structures that the learned potential PET-MAD relaxed and DFT didn't. The potential was trained on r²SCAN.", "Each energy has its own size correction, for the strain between the defect and its periodic copies, which the potential finds in a cell of 256 atoms.", "Fixed settings of the search for hops, unless a run says otherwise: BFGS relaxes the defect's forms to 0.015 eV/Å or for 150 steps, whichever comes first. A band starts with 5 to 9 images between its ends, and has springs of 1 eV/Å² and the improved tangent. FIRE moves it to 0.3 eV/Å or for 25 steps, and then, with its top image climbing and looser limits for the others, to 0.04 eV/Å or for 80 steps. A band that passes a resting place is split there. A top image that hasn't settled is then moved on its own, by BFGS. A hop is given up if its ends relax to other places, if over 0.12 eV/Å is left on its top image, or if an atom jumps over 2.2 Å between images. In a larger cell BFGS relaxes each form and saddle to 0.01 eV/Å or for 110 steps, with a saddle kept from moving along its band. Any band still running 120 minutes into the search is stopped, and so is any relaxation at 180 minutes.", "Fixed settings of DFT's correction of a hop: it takes up to 10 quasi-Newton steps, which start from the potential's force constants and move no atom over 0.2 Å. They end once the next is predicted to change the energy by under 0.02 eV, or 0.06 after the last that is allowed, and that change is added. A saddle whose first forces reach 0.15 eV/Å (rms) is also tested by a step off it."], "caution": "Some of these results are doubtful; see the notes after them.", "structure": {"cell": {"a": 2.829, "c": 17.763}, "sites": [["Co", "3a", 0, 0, 0], ["Pd", "3b", 0, 0, 0.5], ["O", "6c", 0, 0, 0.3877]], "relaxed_in": "r²SCAN+U (U = 2.3 eV on Co)", "starting_structure": "a calculated one from the Materials Project"}, "values": {"barrier_eV": 4.17, "path_crosses_the_crystal": "in the ab plane", "hops_calculated_in_DFT": [{"between": "two O sites", "length_Å": 2.83, "direction": "along a", "saddle_above_the_lowest_form_eV": 4.17}], "neighbours_of_the_moving_atom": {"at_the_limiting_saddle": "1 Co at 1.79 Å and 2 Pd at 2.04 Å", "nearest_other_atom_there": "O at 2.40 Å", "nearest_Co_there_had_they_not_moved": "1.73 Å", "nearest_Co_when_it_is_on_its_lattice_site": "3 at 1.90 Å"}, "size_correction_in_the_barrier_eV": -0.01, "by_the_learned_potential_alone": {"barrier_eV": 3.05, "energies_along_the_limiting_hop_without_size_correction_eV": [0.0, 0.99, 2.4, 3.06, 2.36, 0.96, 0.0], "limiting_hop_bows_by_Å": 0.5}}, "ground_state": {"method": "r²SCAN+U", "program": "dft", "energy_above_hull_meV_per_atom": 0, "magnetic_order": "none"}, "notes_on_the_results": {"notes": ["On the potential's vacancy and saddle, r²SCAN+U found forces of 0.16 eV/Å (rms). Relaxing them in r²SCAN+U moved atoms by up to 0.10 Å. That took 1 step for the vacancy and 1 step for the saddle.", "Joining hops into one network in all three directions takes 5.55 eV without a size correction, by a calculation that rests partly on structures which only the potential PET-OMat relaxed.", "The potential's own barrier is rough, as any over 3 eV is, since a potential learns few cells that are so squeezed.", "In the supercell the potential has 3.06 eV for the saddle that limits its own easiest path, and on the same structures, with no atom moved, a second potential, PET-OMat, has 2.58 eV.", "The search follows a limited number of forms and hops, and can miss a lower path. Of 5 candidate hops, 4 were followed to a saddle.", "The remaining notes are on the crystal's structure and ground state.", "The crystal comes out as a metal with its U, which suits insulators: a U favours moments, and an order of charges or orbitals that would open a gap can be missed."]}, "run_times": {"this_property": ["The learned potential PET-MAD, relaxations and nudged elastic bands for a vacancy's hops (63 atoms, at least 4 paths, minima and saddles relaxed again with 255 atoms): 13 min on 16 vCPUs (AMD EPYC).", "The learned potential PET-MAD, finite-difference Hessian to precondition DFT's steps, 2 runs (63 atoms): 57 to 61 s each on 4 vCPUs (AMD EPYC).", "r²SCAN+U single point, 4 runs (63 atoms, 108 k-points): 2.3 to 12 min each on 16 vCPUs (AMD EPYC), summing to 24 min.", "r²SCAN+U single point (63 atoms, 108 k-points): 5.3 min on 32 vCPUs (AMD EPYC).", "Together these used 13 vCPU-hours."]}}